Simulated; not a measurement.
{"formula": "La2Rh3Bi2", "space_group": "I2_13", "property": "electric field gradients and quadrupole couplings", "method": {"name": "r²SCAN", "program": "dft", "known_error": "In our tests on 74 crystals, 83 quadrupole couplings of various elements lay typically 10% from the measured ones, and within 25% four times in five, though small ones can be far off."}, "notes": ["The gradients are for atoms at rest. Vzz is the tensor's principal value of largest size. A coupling is the size of eQVzz/h, for the isotope's tabulated quadrupole moment Q (Stone, IAEA, INDC(NDS)-0833, 2021, and for Bi arXiv:2503.19488). The gradients are calculated with harder PAW data than usual, which can change the gradients at elements other than Bi by about a tenth.", "Spin–orbit coupling is left out, which can move the gradients at and beside Bi. In our tests it moved some heavy elements' by next to nothing, and Bi's in Bi₂Se₃ by over half."], "caution": "Some of these results are doubtful; see the notes after them.", "values": {"sites": {"La": {"Vzz_1e21_V_per_m2": -2.95, "asymmetry": 0.0, "isotope": "139La", "quadrupole_coupling_size_MHz": 14.7, "highest_NQR_line_MHz": 3.15}, "Rh": {"Vzz_1e21_V_per_m2": -11.2, "asymmetry": 0.01}, "Bi": {"Vzz_1e21_V_per_m2": -44.7, "asymmetry": 0.0, "Vzz_axis": "along ⟨111⟩", "isotope": "209Bi", "quadrupole_coupling_size_MHz": 456, "highest_NQR_line_MHz": 76.0}}}, "structure": {"cell": {"a": 8.842}, "sites": [["La", "8a", 0.0105, 0.0105, 0.0105], ["Rh", "12b", 0.2213, 0, 0.25], ["Bi", "8a", 0.2929, 0.2929, 0.2929]], "relaxed_in": "r²SCAN", "starting_structure": "a calculated one from the Alexandria database"}, "ground_state": {"method": "r²SCAN", "program": "dft", "energy_above_hull_meV_per_atom": 0, "magnetic_order": "none"}, "notes_on_the_results": {"notes": ["Among the atoms of Bi, Vzz lies along 4 different directions.", "By Löwdin's projections, Bi's p orbital along the axis of Vzz holds 1.22 electrons, and the two across it 1.11 each on average. These counts move charge from anions to cations, so they compare only between sites with like neighbours, and to about 0.03 electron. In our tests an imbalance of under 0.2 electron followed the gradient poorly.", "At La and Rh, a coarser mesh of k-points may change the gradient by up to a quarter, or by 0.04 × 10²¹ V/m² where it is small."]}, "run_times": {"this_property": ["r²SCAN single point with electric field gradients (14 atoms, 500 k-points, 800 eV cutoff): 52 s on 16 vCPUs (AMD EPYC).", "r²SCAN single point with electric field gradients (14 atoms, 256 k-points, 800 eV cutoff): 98 s on 4 vCPUs (AMD EPYC).", "r²SCAN single point (14 atoms, 256 k-points): 47 s on 4 vCPUs (AMD EPYC).", "Together these used 24 vCPU-minutes."]}}